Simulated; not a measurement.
{"formula": "Rb2(C6HO4Cl2)2(C6H2O4Cl2)·6H2O", "space_group": "P-1", "property": "self-trapping of a carrier as a small polaron", "of": {"carrier": "electron"}, "method": {"name": "r²SCAN+rVV10 supercell at one k-point, searched from several distortions in PBEsol, with the carrier's self-interaction avoided by taking its energy from an orbital of the distorted, neutral cell and its forces from a run with a twentieth of it, and corrected for the cell's size", "program": "VASP 6.6.1, with our DFT code for the permittivities, and pydefect 0.10.1 for the correction", "known_error": "In 34 cases in oxides and halides, of which only three were free holes, it agreed with measurement on whether a carrier traps itself."}, "notes": ["The remaining notes are on the crystal's structure and ground state.", "The gap in r²SCAN+rVV10 is typically 20 to 30% too narrow, by our tests."], "caution": "The crystal's structure or ground state is in some doubt; see the notes after the results.", "structure": {"cell": {"a": 9.085, "b": 9.1, "c": 9.418, "alpha": 93.26, "beta": 97.67, "gamma": 117.9}, "sites": [["Rb", "2i", 0.1701, 0.2611, 0.0512], ["H", "2i", -0.0067, 0.3363, 0.5475], ["H", "2i", 0.0455, 0.9397, 0.7001], ["H", "2i", 0.0871, 0.2219, 0.4119], ["H", "2i", 0.162, 0.4857, 0.5195], ["H", "2i", 0.144, 0.0445, 0.3989], ["H", "2i", 0.2314, 0.4001, 0.7164], ["H", "2i", 0.3674, 0.5553, 0.8281], ["H", "2i", 0.433, 0.3697, 0.804], ["C", "2i", 0.3122, 0.7909, 0.1621], ["C", "2i", 0.312, 0.9444, 0.1365], ["C", "2i", 0.3334, 0.9862, 0.4679], ["C", "2i", 0.3564, 0.8362, 0.4933], ["C", "2i", 0.3688, 0.9141, 0.8174], ["C", "2i", 0.3713, 0.0689, 0.804], ["C", "2i", 0.4578, 0.7773, 0.1804], ["C", "2i", 0.4743, 0.1406, 0.4757], ["C", "2i", 0.4843, 0.1021, 0.1468], ["O", "2i", 0.0765, 0.1343, 0.3374], ["O", "2i", 0.1125, 0.3716, 0.5447], ["O", "2i", 0.1769, 0.952, 0.4414], ["O", "2i", 0.1826, 0.9565, 0.1061], ["O", "2i", 0.2282, 0.6986, 0.4847], ["O", "2i", 0.2446, 0.0901, 0.7807], ["O", "2i", 0.3087, 0.432, 0.8102], ["O", "2i", 0.4521, 0.6328, 0.1877], ["O", "2i", 0.4818, 0.2336, 0.1216], ["Cl", "2i", 0.1192, 0.6162, 0.1529], ["Cl", "2i", 0.1755, 0.7351, 0.7981], ["Cl", "2i", 0.4555, 0.3169, 0.4522]], "relaxed_in": "r²SCAN+rVV10", "starting_structure": "a measured one from the Crystallography Open Database"}, "values": {"trapping_energy_eV": null}, "ground_state": {"method": "r²SCAN+rVV10", "program": "our DFT code", "energy_above_hull_meV_per_atom": 216, "magnetic_order": "none"}, "notes_on_the_results": {"notes": ["The supercell has 120 atoms, and its images lie 9.4 Å apart. In that cell, at one mean-value k-point, away from Γ, VASP relaxed two starting distortions with PBEsol, and then with r²SCAN+rVV10 the lowest that stayed localised. In r²SCAN+rVV10, at that k-point, the undistorted cell's lowest empty orbital is 50% on O and 46% on C, counting only what lies within spheres about the atoms, which would miss much of it if it is s-like. The electron's level is the energy of the lowest empty orbital of the distorted, neutral cell.", "Self-trapping energy: not settled, since from one starting structure its level reached the other band edge, which a semilocal gap puts too near, and the method can't follow it there. Another starting structure left the electron on and around one O (one with 1 C neighbour), where it gains 0.49 eV over a free one at the conduction-band bottom, so by this method the trapping energy is at least that.", "In that state its level lies 1.04 eV below the conduction-band bottom. But little of this electron lies on any one atom. Beside defects, such electrons came out up to 1 eV deeper than in HSE06, so it may really be free. These numbers, and the structure below, are only for information and may be wrong.", "15% of its orbital is on one O, with 15% on another O and 19% in all on two C nearby. The first O's bond to C, of 1.25 Å, lengthens by 0.03 Å. Farther out, four O at 4.97 to 6.85 Å move most, by 0.08 Å.", "These energies already include pydefect's correction for the cell's small size, mostly for the ions' polarisation beyond it. It lowers the electron's energy by 0.21 eV and deepens its level by 0.39 eV, but those parts depend on the supercell. The correction uses a high-frequency permittivity of 3.2 to 3.7 by axis, and a static permittivity of 5.1 to 8.7 by axis.", "The remaining notes are on the crystal's structure and ground state.", "Its volume ends 7% smaller than in the measured structure from which it began.", "The crystal's strongest bonds, judged by their lengths, formed layers before its relaxation, and now form a three-dimensional network."]}, "run_times": {"this_property": ["Our DFT code, r²SCAN single point, 2 runs (60 atoms): 12 s (18 k-points) and 28 s (60 k-points) on 16 vCPUs (AMD EPYC).", "Our DFT code, r²SCAN single point with band energies, 2 runs (60 atoms, 18 k-points): 18 s (bands at 22 k-points) and 38 s (bands at 96 k-points) on 16 vCPUs (AMD EPYC).", "Our DFT code, r²SCAN DFPT Γ-point phonons, permittivity and Born charges with their ground state (60 atoms, 48 k-points, further k-points of its own for the field's response): 13 min on 16 vCPUs (AMD EPYC).", "pydefect, finite-size charge corrections, 2 runs: 3 to 5 s each on 4 vCPUs (AMD EPYC)."]}}